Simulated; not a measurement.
{"formula": "Y3Ni2Zn9", "space_group": "Immm", "property": "Bader charges", "method": {"name": "r²SCAN, with Bader's analysis of the density", "program": "our DFT code", "known_error": "In our tests on over 100 crystals, our DFT code's and VASP's mean charges of an element differed by 0.01 e in the median, and by about 0.3 e at most, in perchlorates, where our DFT code's match a calculation with all the electrons."}, "notes": ["Sites are numbered by element in the order of the structure's list, and are given only where an element's atoms differ by 0.05 e or more.", "A Bader charge is not an oxidation state: in a salt it's usually smaller, and in an alloy it also counts how the atoms share the space.", "Our own script averages the atoms' charges, and gives any maximum of the density on a bond between two like atoms of a non-metal or metalloid to those atoms.", "Electrons between the atoms, as in an electride, count as an atom's unless the density has a maximum there."], "values": {"mean_charges_e": {"Y": 1.65, "Ni": -0.56, "Zn": -0.43}, "charges_of_unlike_sites_e": {"Zn1": -0.23, "Zn2": -0.41, "Zn3": -0.49}, "mean_basin_volumes_Å3": {"Y": 15.7, "Ni": 15.9, "Zn": 17.3}}, "structure": {"cell": {"a": 4.221, "b": 8.906, "c": 12.475}, "sites": [["Y", "2a", 0, 0, 0], ["Y", "4i", 0, 0, 0.3068], ["Ni", "4h", 0, 0.1893, 0.5], ["Zn", "2d", 0.5, 0, 0.5], ["Zn", "8l", 0, 0.2815, 0.1236], ["Zn", "8l", 0, 0.3571, 0.339]], "relaxed_in": "r²SCAN", "starting_structure": "a calculated one from the Alexandria database"}, "ground_state": {"method": "r²SCAN", "program": "our DFT code", "energy_above_hull_meV_per_atom": 35, "magnetic_order": "none"}, "run_times": {"this_property": ["Our DFT code, r²SCAN single point with Bader charges (14 atoms, 400 k-points): 19 s on 16 vCPUs (AMD EPYC)."]}}